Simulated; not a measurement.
{"formula": "SnSeS", "space_group": "P3m1", "property": "point defect", "of": {"defect": "Tb on Sn's site"}, "method": {"name": "r²SCAN+rVV10 supercell at one k-point, searched from several starting structures in PBEsol, corrected for its size, and set against HSE06's band edges, with the 4f electrons of Tb held in the core, as many as Tb³⁺ has", "program": "VASP 6.6.1, with our DFT code for the band edges and the permittivity, and pydefect 0.10.1 for the correction", "known_error": "This sort of defect wasn't checked systematically, but donors' levels deeper than 0.1 eV were 0.4 eV from measured ones on average, and anion vacancies' 0.6 eV; any level at which the 4f shell of Tb gains or loses an electron is missing, and so is any charge that needs one, and localised holes were up to 0.8 eV too deep; formation energies were 0.5 eV off for Schottky and Frenkel pairs, nearly all in halides, and a like calculation of neutral oxygen vacancies was 0.8 eV off."}, "notes": ["Charges from +1 to −1 were calculated, in a supercell of 54 atoms whose images lie 11.2 Å apart. There, at one mean-value k-point, away from Γ, VASP relaxed ten defect structures with PBEsol, and then, with r²SCAN+rVV10, the best at each charge that the defect held. A relaxation stops, often at its first step in the second functional, once it is predicted to gain under 4 meV more in the first or 8 meV in the second, and that gain is counted. One that runs out of steps may have up to 50 meV left. The size correction (after Kumagai and Oba) uses a static permittivity of 6.7 to 19.0 by axis.", "The 4f electrons of Tb are held in the core, so any band edge, level or trapping that they would bring is left out.", "Only the nearest neighbours are listed, so longer bonds may be left out.", "The remaining notes are on the crystal's structure and ground state.", "The gap in r²SCAN+rVV10 is typically 20 to 30% too narrow, by our tests.", "With spin–orbit coupling a gap in r²SCAN+rVV10 is usually too narrow, so it needn't be nearer the real one than the gap without."], "caution": "Some of these results are doubtful; see the notes after them.", "values": {"host_band_gap_eV": 1.62, "stable_charges": [0, -1], "further_charges_may_be_stable": true, "transition_levels": [{"charges": "0/-1", "above_valence_band_eV": 0.63, "below_conduction_band_eV": 0.99}], "formation_energy_with_fermi_level_at_valence_band_top_eV": {"+1": 1.93, "0": 1.55, "-1": 2.19}, "formation_energy_with_fermi_level_in_mid_gap_eV": 1.37, "growth_for_these_energies": {"favours_the_defect": "most", "chemical_potentials_from_elements_at_0_K_eV": {"Tb": -5.96, "Sn": -1.33}, "in_equilibrium_with": ["the phases into which the crystal would decompose, in its place", "elemental Se", "solid SnS₂ from the Materials Project", "solid SnSe₂ from the Materials Project", "solid Tb₂SnS₅ from the Materials Project"]}, "unpaired_electrons_outside_4f_shells": {"0": 1, "-1": 0}}, "structure": {"cell": {"a": 3.744, "c": 6.097}, "sites": [["Sn", "1a", 0, 0, 0], ["Se", "1b", "1/3", "2/3", 0.2611], ["S", "1c", "2/3", "1/3", 0.7624]], "relaxed_in": "r²SCAN+rVV10", "starting_structure": "a calculated one from the Materials Project"}, "ground_state": {"method": "r²SCAN+rVV10", "program": "our DFT code", "energy_above_hull_meV_per_atom": 14, "magnetic_order": "none"}, "notes_on_the_results": {"notes": ["Aligned by the mean electrostatic potential, HSE06's valence-band top lies 0.24 eV below r²SCAN+rVV10's, and its conduction-band bottom 0.18 eV above r²SCAN+rVV10's, whose gap is 1.20 eV with the supercell's settings. These values leave out spin–orbit coupling, which narrows the ground state's gap by 0.12 eV. Unless it is said below, a deep level stays put while those edges move, so its depth changes by that edge's shift.", "At the level (0/−1) the hole is localised on a pair of Se that were 3.74 Å apart, though it is at the point of spreading. Its energy is taken from the orbital that it empties, in the distorted cell with that orbital filled, since r²SCAN would spread it out, and moves with the valence-band top from r²SCAN to HSE06. In our tests holes that spread this far over their neighbours came out 0.2 to 0.3 eV too deep in a cell of the usual size. It isn't known whether the defect can turn positive, since no starting structure put a second hole into the first one's distortion.", "At a charge of −1, it has 3 S at 2.69 Å and 3 Se at 2.89 to 2.93 Å, where Sn had 3 S at 2.60 Å and 3 Se at 2.68 Å, and lies 0.4 Å off the site. At a charge of 0 the defect has the localised hole. It is shared by two Se, which close from 3.74 to 3.57 Å and hold 28% and 16% of its orbital.", "At a charge of +1 it or the atoms near it can rearrange, but the best such structure that was found misses being stable by 0.38 eV where it comes nearest: it has 3 Se at 2.73 to 2.85 Å and 3 S at 2.73 to 2.77 Å, where Sn had 3 S at 2.60 Å and 3 Se at 2.68 Å, and lies 0.3 Å off the site, and 2 S atoms have moved 0.9 Å off their sites, and two S have formed a bond of 2.07 Å.", "These energies put the crystal 14 meV per atom above its competing phases of other formulas, which is within the functional's error, so it is taken as level with them, which narrows the chemical potentials' range or fixes them.", "The following capture's numbers are only for information, and aren't settled, since the carrier is loosely trapped, and in GaN such a one's emission came out 0.8 eV too low. At a charge of 0 the defect can capture an electron from the conduction-band bottom, which frees 0.99 eV. The atoms then move, by 3.0 amu^½ Å in mass-weighted distance, and give 0.27 eV to phonons, so the emission peaks at 0.72 eV. Of that relaxation, 0.10 eV is the correction for the cell's size, mostly for the ions' polarisation beyond it. The motion and its forces are only those within the cell. By the forces that set off that motion, the phonons' mean energy is 22 meV, and so the Huang–Rhys factor is 12. That makes the band 0.18 eV wide at half its height in the cold, and 0.28 eV at 300 K. The two states' parabolas cross 0.50 eV up, which is the classical barrier to capture without light. Any error in HSE06's gap passes into these energies.", "The remaining notes are on the crystal's structure and ground state.", "Another structure of this formula, one from OQMD in space group Pmn2_1, lies 9 meV per atom below the crystal."]}, "run_times": {"this_property": ["Our DFT code, r²SCAN single point, 2 runs (3 atoms): 6 s (144 k-points) and 11 s (600 k-points) on 4 vCPUs (AMD EPYC).", "Our DFT code, r²SCAN single point with band energies, 3 runs (3 atoms, 144 k-points): from 6 s (bands at 35 k-points) to 8 s (bands at 127 k-points) on 4 vCPUs (AMD EPYC), summing to 20 s.", "Our DFT code, HSE06 single point with band energies (3 atoms, 243 k-points, bands at 5 k-points): 41 s on 16 vCPUs (Intel Xeon).", "Our DFT code, r²SCAN single point with band energies (3 atoms, 288 k-points, bands at 4 k-points): 4 s on 4 vCPUs (Intel Xeon).", "Our DFT code, r²SCAN DFPT Γ-point phonons, permittivity and Born charges with their ground state (3 atoms, 243 k-points, further k-points of its own for the field's response): 44 s on 4 vCPUs (Intel Xeon).", "pydefect, finite-size charge corrections, 14 runs: 2 to 3 s each on 4 vCPUs, summing to 33 s.", "Its runs, timed or not, include those on the perfect crystal, and any on an element, but not those behind its hull of competing phases."]}}